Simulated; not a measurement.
{"conductor": "PtSi (MnP type)", "space_group": "Pnma (62)", "shape": "a free-standing wire along [100]", "atoms_in_the_bare_cut's_repeat": "Pt6Si6", "nominal_diameter_nm_at_r²SCAN's_lattice": 0.64, "series": ["The wires of PtSi (MnP type) along [100]"], "about": "The ballistic conductance counts the channels that are open along the current, with the atoms at rest. It's the most that this perfect periodic structure could pass, with ideal contacts, and isn't a resistivity: a real line conducts far less once it's longer than a mean free path, and roughness can scatter its surface's states most.", "method": "Plane-wave PAW DFT in VASP, in r²SCAN, PBEsol, RPBE and PBEsol+SOC, at 450 eV, with the datasets Si and Pt, about 11 Å of vacuum and no dipole correction. The structure is r²SCAN's, and in PBEsol and RPBE it's scaled evenly to that method's own bulk volume, without being relaxed again. PBEsol+SOC adds spin–orbit coupling to PBEsol's converged potential, without further self-consistency. The self-consistent run, which gives the work function, has a Gaussian smearing of 0.06 eV, and k-points that span 60 Å or more. In its fixed potential we took the bands and their slopes at 48 k-points in r²SCAN, on a mesh that is 4 times as fine near the Fermi level. Our own script then continued each level linearly across its cell of that mesh, found the chemical potential at 300 K, and averaged the number of open channels over the electrons' energies. The bulk's values are calculated likewise, along the same direction. The nominal diameter and cross-section are those of a cylinder that holds the conductor's atoms at the bulk's mean volume for an atom. The excess energy is at 0 K, over as much of the bulk crystal as its atoms make. 1 fΩ m² is 10⁻¹⁵ Ω m², and one quantum is 77.5 µS.", "structure_found_by": "Of the round cuts of about this diameter through the crystal, we took the one that breaks the fewest bonds for its girth and keeps near the formula, by a count of bonds and not by DFT. It keeps r²SCAN's bulk lattice along its axis, in the shortest repeat. PBEsol relaxed all its atoms, both as cut and from a shaken start with no symmetry. The shaken one ended no lower, to within 5 meV, so r²SCAN then relaxed the other. Longer repeats and other packings weren't searched, so it needn't be the lowest form, and a real wire might reconstruct or break up. r²SCAN's relaxation has 0.1 eV of smearing, and k-points that span 80 Å or more. With those it also tried a start with parallel moments and one with mixed signs. No moment of 0.1 μB stayed that lowers the cell by 3 meV, so the final runs start with no spin. r²SCAN was also searched again with its final run's settings, from parallel and mixed moments, and the lowest settled state is taken if it's over 3 meV lower, in that method alone and with no further relaxation.", "tests": "Our sums gave free electrons' exact conductance within 1% in one, two and three dimensions, but they can miscount at a node or a small gap, usually upwards, unless the mesh there is very fine. Several metals' bulk conductances are within about 1% of those that a second code, our DFT code, gave by another method, and CoSi's and CuAl2's within 3%. A finer mesh moved most tested bulks' by at most about 1%. In six wires, of Cu, Ru, Mo, NiAl, CoSi and NbAs, a cutoff of 600 eV, 5 Å more vacuum or denser k-points in the self-consistent run moved r²SCAN's conductance by at most 1.3%, its excess energy by 0.2% and its work function by 0.09 eV (2%). Two other settings matter more. ", "lab_check": "The conductance hasn't been checked against measurements. The work functions missed our check, on 24 clean faces of ten elements, in films of 1.5 nm or more, against Derry, Kern and Worth's recommended values (as arXiv:1902.07811 quotes them). On average r²SCAN's were 0.28 eV (5.9%) off, PBEsol's 0.20 eV (4.2%) and RPBE's 0.41 eV (8.7%), mostly too low, where our mark was 5%. Their changes between faces were 38 to 43% off, against a mark of 35%, though about 89% had the right sign.", "doubts": ["Some of these results are doubtful; see the notes after them."], "results": {"r²SCAN": {"ballistic_conductance_along": {"[100]": {"in_quanta_of_2e2_over_h": 0.0067, "per_area_of_the_cross_section_per_fOhm_m2": 0.0016, "the_bulk's_per_fOhm_m2": 0.456, "over_the_bulk's": 0.0035, "quanta_with_the_chemical_potential_shifted_by_eV": {"-0.2": 1.41, "-0.1": 0.131, "+0.1": 0.166, "+0.2": 1.6}, "conductivity_over_the_bulk's_if_all_states_had_one_lifetime": 0.0007}}, "gap_eV": 0.33, "density_of_states_at_the_chemical_potential_per_eV_and_atom_of_the_conductor": 0.0039, "the_bulk's_density_of_states": 0.222, "work_function_eV": 4.71, "excess_energy_eV_per_atom": 0.908, "excess_energy_per_nominal_surface_J_m2": 1.54}, "PBEsol": {"lengths_scaled_by": 0.9954, "ballistic_conductance_along": {"[100]": {"in_quanta_of_2e2_over_h": 0.0101, "per_area_of_the_cross_section_per_fOhm_m2": 0.0024, "the_bulk's_per_fOhm_m2": 0.45, "over_the_bulk's": 0.0054, "quanta_with_the_chemical_potential_shifted_by_eV": {"-0.2": 1.52, "-0.1": 0.208, "+0.1": 0.223, "+0.2": 1.68}, "conductivity_over_the_bulk's_if_all_states_had_one_lifetime": 0.0012}}, "gap_eV": 0.31, "density_of_states_at_the_chemical_potential_per_eV_and_atom_of_the_conductor": 0.0061, "the_bulk's_density_of_states": 0.233, "work_function_eV": 4.69, "excess_energy_eV_per_atom": 0.976, "excess_energy_per_nominal_surface_J_m2": 1.67}, "RPBE": {"lengths_scaled_by": 1.0107, "ballistic_conductance_along": {"[100]": {"in_quanta_of_2e2_over_h": 0.0136, "per_area_of_the_cross_section_per_fOhm_m2": 0.0032, "the_bulk's_per_fOhm_m2": 0.434, "over_the_bulk's": 0.0074, "quanta_with_the_chemical_potential_shifted_by_eV": {"-0.2": 1.35, "-0.1": 0.23, "+0.1": 0.326, "+0.2": 1.74}, "conductivity_over_the_bulk's_if_all_states_had_one_lifetime": 0.0017}}, "gap_eV": 0.29, "density_of_states_at_the_chemical_potential_per_eV_and_atom_of_the_conductor": 0.0083, "the_bulk's_density_of_states": 0.243, "work_function_eV": 4.6, "excess_energy_eV_per_atom": 0.696, "excess_energy_per_nominal_surface_J_m2": 1.16}, "PBEsol+SOC": {"lengths_scaled_by": 0.9954, "ballistic_conductance_along": {"[100]": {"in_quanta_of_2e2_over_h": 0.0216, "per_area_of_the_cross_section_per_fOhm_m2": 0.0053, "the_bulk's_per_fOhm_m2": 0.451, "over_the_bulk's": 0.0116, "quanta_with_the_chemical_potential_shifted_by_eV": {"-0.2": 1.5, "-0.1": 0.453, "+0.1": 0.333, "+0.2": 1.57}, "conductivity_over_the_bulk's_if_all_states_had_one_lifetime": 0.0025}}, "gap_eV": 0.25, "density_of_states_at_the_chemical_potential_per_eV_and_atom_of_the_conductor": 0.0154, "the_bulk's_density_of_states": 0.242}}, "agreement_on_the_conductance_per_area": {"[100]": {"range_across_methods_as_percent_of_their_mean": 116, "it_is": "below the bulk's in every method"}}, "inside_the_wire": {"about": "In r²SCAN.", "a_bond_joins_atoms_of_the_ideal_cut_within_A": 2.9, "percent_of_the_bulk's_bonds_lost": 33, "mean_change_in_a_bond's_length_percent": -3.1, "widest_distance_across_between_nuclei_A": 5.0, "percent_of_atoms_that_lost_a_bond": 92}, "structure_in_r²SCAN": {"repeat_A": [[5.6158, 0.0, 0.0]], "currents'_directions": {"[100]": [1.0, 0.0, 0.0]}, "atoms_A": [["Si", 1.396, 4.275, 6.867], ["Si", 3.923, 4.275, 8.953], ["Pt", 2.78, 2.538, 7.743], ["Pt", 2.779, 6.011, 7.743], ["Pt", -0.024, 2.729, 8.057], ["Pt", -0.024, 5.82, 8.057], ["Pt", 2.952, 4.275, 5.062], ["Si", 4.42, 2.632, 5.93], ["Si", 4.42, 5.918, 5.93], ["Pt", 0.152, 4.275, 4.915], ["Si", 1.693, 3.066, 9.799], ["Si", 1.694, 5.484, 9.799]]}, "notes_on_the_results": {"doubts": ["An atom moved by 0.6 Å from the ideal cut, so this has partly rebuilt itself, and may no longer have the named faces or the crystal's packing.", "In r²SCAN, PBEsol, RPBE and PBEsol+SOC it has a gap, so only thermal carriers conduct, and their number is very unsure, as these functionals usually underestimate gaps. The work function is then counted from within that gap."]}, "run_times": ["r²SCAN relaxation of a bulk crystal, in VASP, 2 runs (8 atoms): 146 to 396 s each on 16 vCPUs (AMD EPYC).", "r²SCAN bands of a bulk crystal, in VASP (8 atoms): 696 s on 32 vCPUs (AMD EPYC).", "PBEsol relaxation of a bulk crystal, in VASP, 2 runs (8 atoms): 35 to 185 s each on 16 vCPUs (Intel Xeon).", "PBEsol bands of a bulk crystal, in VASP (8 atoms): 383 s on 32 vCPUs (Intel Xeon).", "RPBE relaxation of a bulk crystal, in VASP, 2 runs (8 atoms): 37 to 181 s each on 16 vCPUs (AMD EPYC, Intel Xeon).", "RPBE bands of a bulk crystal, in VASP (8 atoms): 431 s on 32 vCPUs (AMD EPYC).", "PBEsol bands with spin–orbit coupling of a bulk crystal, in VASP (8 atoms): 1,578 s on 32 vCPUs (AMD EPYC).", "PBEsol relaxation of a wire, in VASP, 2 runs (12 atoms): 164 to 199 s each on 32 vCPUs (AMD EPYC).", "r²SCAN relaxation of a wire, in VASP (12 atoms): 185 s on 32 vCPUs (Intel Xeon).", "r²SCAN single point of a wire, in VASP, 4 runs (12 atoms): 207 to 319 s each on 32 vCPUs (AMD EPYC).", "r²SCAN bands of a wire, in VASP (12 atoms): 489 s on 32 vCPUs (AMD EPYC).", "r²SCAN single point of a bulk crystal, in VASP (8 atoms): 249 s on 16 vCPUs (AMD EPYC).", "PBEsol bands of a wire, in VASP (12 atoms): 341 s on 32 vCPUs (AMD EPYC).", "PBEsol single point of a bulk crystal, in VASP (8 atoms): 120 s on 16 vCPUs (AMD EPYC).", "RPBE bands of a wire, in VASP (12 atoms): 239 s on 32 vCPUs (AMD EPYC).", "RPBE single point of a bulk crystal, in VASP (8 atoms): 111 s on 16 vCPUs (AMD EPYC).", "PBEsol bands with spin–orbit coupling of a wire, in VASP (12 atoms): 1,095 s on 32 vCPUs (AMD EPYC)."]}